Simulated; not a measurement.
{"formula": "K4Cu3O6", "space_group": "C2/m", "property": "relaxed structure and formation energy", "method": {"name": "r²SCAN", "program": "dft", "known_error": "On oxides and halides in our tests, it missed measured formation enthalpies by 0.07 eV per atom and volumes by 1% on average. Its competing phases and elements may have used any of our builds. Put on one zero, their energies agreed within 0.13 meV per atom in nine of ten, but about one magnetic run in fifty ended in another state."}, "notes": ["A learned potential took the relaxation's first steps, and DFT finished it. No distortion of lower symmetry was looked for, except any that an order of spins or orbitals brings, so the crystal may be unstable against one.", "The hull is built from a list of measured and predicted phases of these elements, in the same method. Most of those were relaxed by a learned potential and then loosely by DFT, which in a few left the potential's cell as it was.", "In our tests the cohesive energies of 22 transition metals missed by 0.4 eV per atom on average, and a compound carries its elements' errors in proportion.", "A label such as K1 counts that element's sites, in the structure's order.", "The formation energy is relative to bcc K, fcc Cu and O₂ molecules.", "Without a U, r²SCAN can turn an insulating oxide or halide with moments into a metal.", "r²SCAN can give a metal moments that are too large, or that the real one lacks, and can choose the wrong order."], "caution": "Some of these results are doubtful; see the notes after them.", "values": {"formation_energy_eV_per_atom": -1.205, "energy_above_hull_meV_per_atom": 0, "cohesive_energy_eV_per_atom": 3.68, "band_gap_eV": 0.0, "states_at_fermi_level_per_eV_per_atom": 0.17, "unenhanced_sommerfeld_coefficient_mJ_per_K2_per_mol_of_atoms": 0.41, "density_g_per_cm3": 3.44, "volume_Å3_per_atom": 16.45, "magnetic_order": "ferromagnetic", "kind_of_order_is_decided_in_this_method": true, "net_moment_μB_per_formula_unit": 1.0, "dimensions_of_bonding": 3, "is_polar": false, "nearest_neighbours_Å": {"Cu–O": 1.84, "K–O": 2.65}, "neighbours": {"K1": "6 O (2 at 2.65, 2 at 2.66 and 2 at 3.21 Å)", "K2": "6 O (2 at 2.70, 2 at 2.81 and 2 at 2.86 Å)", "Cu1": "4 O at 1.84 Å and 2 Cu at 2.58 Å [CuO₄ square, angles 85 to 95°]", "Cu2": "4 O (2 at 1.87 and 2 at 1.88 Å) and 1 Cu at 2.58 Å [CuO₄ square, angles 82 to 98°]", "O1": "2 Cu at 1.87 Å (98° apart) and 4 K (2 at 2.65 and 2 at 3.21 Å)", "O2": "2 Cu at 1.84 and 1.88 Å (88° apart) and 4 K at 2.66 to 2.86 Å"}, "shortest_distances_of_other_pairs_Å": {"K–Cu": 3.21, "K–K": 3.23}, "lowest_mixture_of_other_formulas": [{"formula": "K3Cu2O4", "space_group": "Cmcm", "share_of_atoms": 0.692, "formation_energy_eV_per_atom": -1.217, "structure_is_from": "the Materials Project"}, {"formula": "KCuO2", "space_group": "Cmcm", "share_of_atoms": 0.308, "formation_energy_eV_per_atom": -1.161, "structure_is_from": "the Materials Project"}], "energy_above_that_mixture_meV_per_atom": -5}, "structure": {"cell": {"a": 8.93, "b": 6.102, "c": 7.859, "beta": 92.85}, "sites": [["K", "4i", 0.3196, 0, 0.6221], ["K", "4i", 0.3511, 0, 0.1087], ["Cu", "2a", 0, 0, 0], ["Cu", "4i", 0.0391, 0, 0.328], ["O", "4h", 0, 0.1999, 0.5], ["O", "8j", 0.0734, 0.2035, 0.1549]], "relaxed_in": "r²SCAN", "before_relaxation": {"source": "a guess, made by putting other elements into another crystal's structure, and relaxing or resizing it with learned potentials", "space_group": "C2/m", "cell": {"a": 8.902, "b": 6.101, "c": 7.911, "beta": 91.6}, "sites": [["K", "4i", 0.3199, 0, 0.6259], ["K", "4i", 0.3464, 0, 0.1033], ["Cu", "2a", 0, 0, 0], ["Cu", "4i", 0.0365, 0, 0.3304], ["O", "4h", 0, 0.1997, 0.5], ["O", "8j", 0.0666, 0.2032, 0.1591]]}}, "notes_on_the_results": {"notes": ["The states at the Fermi level are averaged over about 0.1 eV. Its bands overlap so little that this average may be what gives it most of them, so they and the Sommerfeld coefficient are only rough.", "Through its 4 O, each Cu shares edges with 2 Cu. That count leaves out K.", "Another structure of this formula, one built by analogy in space group P-1, lies 18 meV per atom above the crystal.", "The relaxed crystal is itself among the listed phases, one built by analogy with a form of K₄Ni₃O₆.", "Any gap is under 0.05 eV, as the valence and conduction bands touch or nearly do. They are at most 0.01 eV apart."]}, "run_times": {"relaxation_and_ground_state": ["The learned potential PET-MAD, first guess at the structure, which DFT may not use (13 atoms): 12 s on 4 vCPUs (AMD EPYC).", "r²SCAN single point, 2 runs (13 atoms): 13 s (147 k-points, light settings) and 40 s (48 k-points, spin-polarised) on 4 vCPUs (Intel Xeon).", "r²SCAN single point, 17 runs (spin-polarised): from 9 s (13 atoms, 147 k-points, light settings) to 99 s (26 atoms, 240 k-points) on 16 vCPUs, summing to 7.6 min.", "r²SCAN relaxation, 3 runs (spin-polarised): from 32 s (13 atoms, 180 k-points, 7 steps) to 3.0 min (26 atoms, 240 k-points, 5 steps) on 16 vCPUs, summing to 4.4 min.", "r²SCAN single point with band energies, 4 runs (13 atoms, 480 k-points, spin-polarised): from 22 s (bands at 26 k-points) to 61 s (bands at 298 k-points) on 16 vCPUs, summing to 2.4 min.", "Together these used 3.9 vCPU-hours."]}}